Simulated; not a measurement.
{"formula": "NaAcRuH6", "space_group": "P3m1", "property": "relaxed structure and formation energy", "method": {"name": "r²SCAN", "program": "dft", "known_error": "On compounds other than oxides and halides in our tests, it missed measured formation enthalpies by 0.06 eV per atom and volumes by 1.6% on average."}, "notes": ["A learned potential took the relaxation's first steps, and DFT finished it. No distortion of lower symmetry was looked for, except any that an order of spins or orbitals brings, so the crystal may be unstable against one.", "The values with spin–orbit coupling rest on a further run, with no atom moved. All the others leave it out.", "The hull is built from a list of measured and predicted phases of these elements, in the same method. Most of those were relaxed by a learned potential and then loosely by DFT, which in a few left the potential's cell as it was.", "In our tests the cohesive energies of 22 transition metals missed by 0.4 eV per atom on average, and a compound carries its elements' errors in proportion.", "The formation energy leaves out zero-point energy, which matters with so much hydrogen.", "A label such as H1 counts that element's sites, in the structure's order.", "The formation energy is relative to bcc Na, fcc Ac, hcp Ru and H₂ molecules.", "Our list of phases has no other structure of this formula, so none was compared.", "Actinium has no stable isotope, so this crystal is radioactive.", "The gap in r²SCAN is typically 20 to 30% too narrow, by our tests."], "values": {"formation_energy_eV_per_atom": -0.51, "energy_above_hull_meV_per_atom": 0, "cohesive_energy_eV_per_atom": 3.28, "band_gap_eV": 1.6, "gap_is_direct": true, "least_direct_gap_eV": 1.6, "density_g_per_cm3": 5.88, "volume_Å3_per_atom": 11.2, "magnetic_order": "none", "formation_energy_with_spin_orbit_eV_per_atom": -0.509, "band_gap_with_spin_orbit_eV": 1.57, "least_direct_gap_with_spin_orbit_eV": 1.57, "dimensions_of_bonding": 3, "is_polar": true, "nearest_neighbours_Å": {"Ru–H": 1.7, "Na–H": 2.37, "Ac–H": 2.56}, "neighbours": {"Na": "9 H (3 at 2.37 and 6 at 2.53 Å)", "Ac": "12 H (6 at 2.56, 3 at 2.66 and 3 at 2.79 Å) and 3 Ru at 3.23 Å [AcH₁₂ anticuboctahedron]", "Ru": "6 H (3 at 1.70 and 3 at 1.73 Å), 3 Na at 3.03 Å and 3 Ac at 3.23 Å [RuH₆ octahedron]", "H1": "1 Ru at 1.73 Å, 2 Na at 2.53 Å and 2 Ac at 2.66 and 2.79 Å", "H2": "1 Ru at 1.70 Å, 1 Na at 2.37 Å and 2 Ac at 2.56 Å"}, "shortest_distances_of_other_pairs_Å": {"Na–Ac": 3.66}, "lowest_mixture_of_other_formulas": [{"formula": "AcRuH4", "space_group": "Ama2", "share_of_atoms": 0.444, "formation_energy_eV_per_atom": -0.531, "structure_is_by_analogy": true}, {"formula": "Na3RuH7", "space_group": "P4_2/mnm", "share_of_atoms": 0.407, "formation_energy_eV_per_atom": -0.336, "structure_is_from": "the Materials Project"}, {"formula": "AcH3", "space_group": "Fm-3m", "share_of_atoms": 0.148, "formation_energy_eV_per_atom": -0.675, "structure_is_from": "the Materials Project"}], "energy_above_that_mixture_meV_per_atom": -37}, "structure": {"cell": {"a": 5.049, "c": 4.564}, "sites": [["Na", "1a", 0, 0, 0], ["Ac", "1b", "1/3", "2/3", 0.4866], ["Ru", "1c", "2/3", "1/3", 0.1815], ["H", "3d", 0.5028, 0.4972, 0.9699], ["H", "3d", 0.8252, 0.1748, 0.3979]], "relaxed_in": "r²SCAN", "before_relaxation": {"source": "a calculated one from the Alexandria database", "space_group": "P3m1", "cell": {"a": 5.043, "c": 4.534}, "sites": [["Na", "1a", 0, 0, 0], ["Ac", "1b", "1/3", "2/3", 0.4928], ["Ru", "1c", "2/3", "1/3", 0.1906], ["H", "3d", 0.5011, 0.4989, 0.9777], ["H", "3d", 0.8263, 0.1737, 0.4098]]}}, "notes_on_the_results": {"notes": ["Through its 9 H, Na shares faces with 3 Ac and 3 Ru, edges with 3 Ac, and corners with 6 Na. Through its 12 H, Ac shares faces with 3 Na, 2 Ac and 3 Ru, edges with 3 Na, and corners with 6 Ac and 3 Ru. Through its 6 H, Ru shares faces with 3 Na and 3 Ac, and corners with 3 Ac.", "The relaxed crystal is itself among the listed phases, one from Alexandria.", "No moments survive from a start with parallel spins.", "The band gap is direct, at H."]}, "run_times": {"relaxation_and_ground_state": ["The learned potential PET-MAD, first guess at the structure, which DFT may not use (9 atoms): 12 s on 4 vCPUs (AMD EPYC).", "r²SCAN single point, 3 runs (9 atoms): from 5 s (80 k-points) to 18 s (5×5×5 k-mesh, spin-polarised) on 4 vCPUs (AMD EPYC), summing to 36 s.", "r²SCAN relaxation (9 atoms, 5×5×5 k-mesh, 6 steps): 29 s on 4 vCPUs (AMD EPYC).", "r²SCAN single point with band energies, 3 runs (9 atoms, 5×5×5 k-mesh): from 7 s (bands at 21 k-points) to 15 s (bands at 94 k-points) on 4 vCPUs, summing to 32 s.", "r²SCAN+SOC single point with band energies (9 atoms, 80 k-points, bands at 11 k-points): 16 s on 4 vCPUs (AMD EPYC).", "Together these used 8.3 vCPU-minutes."]}}